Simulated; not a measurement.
{"formula": "Co2TiGa", "space_group": "P4/mmm", "property": "magnetic ground state among collinear orders", "method": {"name": "r²SCAN", "program": "dft", "known_error": "On metals of V to Ni other than oxides and halides in our tests, it told rightly whether a magnet has a net moment or is an antiferromagnet in 82 of 96, made strong magnets' net moments 14% too large on average, and gave moments to 13 of 22 that have no magnetic order. Its competing phases and elements may have used any of our builds. Put on one zero, their energies agreed within 0.13 meV per atom in nine of ten, but about one magnetic run in fifty ended in another state."}, "notes": ["The moments are spins alone, and a site's is that within a sphere whose radius is about 0.4 of its atom's shortest bond.", "The polarisation is averaged over about 0.1 eV.", "Moments that are too large can reverse the polarisation's sign, as they do in iron.", "r²SCAN puts the magnetic metals Cr, Fe and Co too low in energy beside many of their compounds, so one that has been made can seem unstable, most of all where that element is among its competing phases.", "In our tests r²SCAN made most magnetic metals' net moments too large, a few by over half. A weak moment can be several times too large, and even a large one may not be real."], "caution": "Some of these results are doubtful; see the notes after them.", "structure": {"cell": {"a": 4.069, "c": 2.969}, "sites": [["Co", "2e", 0, 0.5, 0.5], ["Ti", "1a", 0, 0, 0], ["Ga", "1c", 0.5, 0.5, 0]], "relaxed_in": "r²SCAN", "starting_structure": "a calculated one from the Open Quantum Materials Database"}, "values": {"magnetic_order": "ferromagnetic", "kind_of_order_is_decided_in_this_method": true, "net_moment_μB_per_formula_unit": 1.01, "magnetisation_T": 0.24, "site_moments_μB": {"Co": 0.89, "Ti": -0.38}, "spin_polarisation_at_fermi_level_percent": 96, "list_of_orders": [{"order": "parallel spins", "energy_meV_per_magnetic_atom": 0}, {"order": "spins opposed in none of the Co–Co pairs at 2.88 Å, all at 2.97 Å and none at 4.07 Å (no moment on Ti)", "energy_meV_per_magnetic_atom": 16.1}, {"order": "spins opposed in half of the Co–Co pairs at 2.88 Å, none at 2.97 Å and all at 4.07 Å (no moment on Ti)", "energy_meV_per_magnetic_atom": 38}]}, "measured": ["Measured on Co2TiGa (L2_1, Fm-3m): saturation moment per atom 0.2 μB.", "Measured on Co2TiGa (L2_1, Fm-3m): saturation moment per atom 0.188 μB.", "Measured on Co2TiGa (Fm-3m): saturation moment per atom 0.188 μB (at 4.2 or 5 K).", "Measured on Co2TiGa (L2_1, Fm-3m): saturation moment per atom 0.205 μB."], "ground_state": {"method": "r²SCAN", "program": "dft", "energy_above_hull_meV_per_atom": 127}, "notes_on_the_results": {"notes": ["By their coarse meshes of k-points, the list's energies can be several meV off.", "The crystal lies 127 meV per atom above another structure of this formula, a measured one (COD 1525031) in space group Fm-3m.", "The opposed moments on Ti are too small to count in the order's name, and over 0.5 μB they would make it ferrimagnetic.", "This is the lowest state found from nine collinear starts. The list's distances and energies, per Co, are from rougher runs with fewer k-points, on the structure relaxed from parallel spins. With the two compared states relaxed and with the full k-points, the best other state lies 18.6 meV per Co higher. The list leaves out further states, from +77 up.", "It isn't a half-metal: the minority spin has a gap of 0.28 eV, but the Fermi level lies 0.27 eV below it."]}}